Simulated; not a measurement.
{"film": "amorphous Ga–Zn oxide (Ga:Zn = 5:1)", "defect": "an oxygen vacancy", "series": "Oxygen vacancies in amorphous Ga–Zn oxide (Ga:Zn = 5:1), from site to site", "method": "Plane-wave PAW DFT in our DFT code, at the one k-point (¼, ¼, ¼) and at the film's own fixed lattice. r²SCAN found the structures, with the middle of a smooth cutoff at 330 eV in the searches and then at 540 eV. HSE06, DD-PBE0 and HISS are single points at those structures, at 510 eV. DD-PBE0 has 1/ε∞ = 0.309 of exact exchange, by the film's calculated ε∞, and HISS is a double range-separated hybrid. An even number of electrons was relaxed without spin, and then tested for a lower magnetic state in r²SCAN, but in the hybrids only at saddles with a narrow gap. \"HSE06, relaxed\" is no single point, but has each structure converged again in HSE06. At each charge DFT relaxed starting structures about the site, and for a full shell that stayed there a learned potential proposed more. The lowest form at the site was taken, which needn't be the lowest in the cell. Where hops were searched, it then settled, step by step, into any lower minimum that it reaches with its electrons kept, either over less than 0.2 eV or, if that minimum is no hop away, by a way no higher than its lowest hop. Values are for the settled form unless they say otherwise. A vacancy lies at that O site of the perfect film which is left over when all O are matched to those by the least movement, so it can move while trapped electrons stay on some of the same metals. An ionised one often settles at another site, and its main level then includes that move. Annealing, which wasn't done, would let an ionised one find lower sites and the glass close up further about it, and so raise its levels. A formation energy has the Fermi level at the conduction edge, counts O from ½O₂ and H from ½H₂ at rest, and has Kumagai and Oba's correction for a charge's images. A level (q/q′) is the Fermi level at which those charges tie. Levels are counted from the same method's conduction edge in the perfect cell, with its atoms at rest, so a negative one is in the gap and a positive one in the band. That edge is at Γ, from a 2×2×2 mesh. Electrons that spread over more than a quarter of the atoms are the band's, and give no value. Atoms' shares and charges, lengths and harmonic wavenumbers are r²SCAN's. A free energy adds the ideal gas and three modes for each atom that comes or goes, and no other change in the film's vibrations or edges. To see whether the glass itself had relaxed, each full shell's form was undone, with any missing O put back in the best of up to 25 holes. A form one hop away wasn't, and may include such a gain. It's the end of one of the lowest few hops, and others may end lower. In, Ga and Zn count as bonded to O within 2.65, 2.35 and 2.5 Å, and to H within 2.45, 2.2 and 2.25. A bond to O is broken or made if it passes that by 0.15 Å on both sides. Coordinates are in Å from the O, the vacant site, the H or the middle of two H.", "film's_making": "The film is modelled by 8 cubic, periodic and stoichiometric cells of 174 atoms, with no surface and no hydrogen of their own. A learned potential cooled each from a melt, at 10 K/ps from 1,900 to 700 K, at no pressure. r²SCAN relaxed the cells to zero pressure, though a cube keeps a shear stress of about 1 GPa, and aged them: it put a vacancy (neutral, and +2) or a proton at each O, or a hydride beside each metal atom, relaxed, undid that and relaxed again, and kept any form that was over 0.04 eV lower with no O–O or metal–metal bond. A wider search can still find lower ones. A sputtered or ALD film isn't made so, and its structure may differ.", "known_errors": "At 34 sites r²SCAN's search was repeated with twice the effort and another seed. Of their 60 forms, 49 kept their energy within 0.05 eV. Seven came out lower, by up to 0.4 eV (about 30% of r²SCAN's gap), and four higher, by up to 0.75. Forms in five compositions were relaxed again in cells eight times as large, in r²SCAN at the lower cutoff and with no new search. Some bare vacancies then gave their electrons to the band, and fell by 0.4 to 1.5 eV (30% of r²SCAN's gap or more), so the small cell can hold forms that a film wouldn't. They were all three neutral ones whose filled level lay within 0.3 eV of the conduction edge, three of 13 from there to 0.7, and seven of nine at +1 within 0.6, but none of 13 deeper forms. With electrons kept at the defect, 39 levels moved by 0.05 eV (root mean square; 4% of that gap), and 81 formation energies by 0.06, but 20 others, in which more than five atoms move over 0.5 Å, by 0.18 (15%). At the same structures, 16 r²SCAN levels differed in VASP by 0.04 eV, and 40 formation energies by 0.07 (root mean squares; 3 and 5% of the gap). From each method's conduction edge, 29 levels lay on average 0.57 eV higher in r²SCAN than in the RPA with G₀W₀'s edge, and 0.40 higher in HSE06 (19 and 14% of G₀W₀'s gap). DD-PBE0's and HISS's differed from the RPA's by 2 and 5% of it (root mean squares), though their gaps are 17% wider. Where the ionised vacancy barely stays at its site, how far it settles depends on the search. ", "lab_check": "We found no measured thermodynamic level or formation energy of this defect in an amorphous film, so those and their trends with composition are unchecked. In crystalline ZnO, each method makes the vacancy deep, with no stable +1 charge, as is observed. Its filled level's depth there was 32% (1.0 eV) less than its absorption peak's energy in HSE06, which misses our bar of 0.8 eV, and 9 to 11% less in DD-PBE0 and HISS. With no bar set, 53 neutral vacancies' filled levels in amorphous InGaZnO₄ were compared with the mean optical depths of states in two sorts of transistor, which were put down to vacancies only by comparison with DFT. On average HSE06's were 17 and 31% too shallow, DD-PBE0's 36 and 13% too deep, and HISS's within 15%. HSE06's gap of amorphous InGaZnO₄ is 21% under measured ones, and DD-PBE0's and HISS's are 8 to 9% over.", "cell": {"atoms": "Ga60 Zn12 O102", "side_Å": 12.78, "film's_density_g/cm³": 5.2}, "site": "cell 4, site 147 (Ga3), an O that was chosen at random, apart from its cell's others", "that_O_in_the_perfect_film": {"its_metals_(and_how_many_O_each_has)": "Ga at 1.89 Å (4 O), Ga at 1.90 Å (4 O), Ga at 1.96 Å (4 O)", "Bader_charge_e": -1.33, "electron's_potential_energy_over_the_mean_at_O_eV": -0.4, "atoms_within_3.5_Å_xyz": "O 0.00 0.00 0.00; Ga -1.81 0.55 0.09; Ga 1.45 -1.09 -0.57; Ga 0.57 1.48 1.15; O -1.22 1.85 1.30; O 2.84 0.17 -0.45; O 1.99 -1.88 0.99; O -2.25 1.16 -1.64; O 1.48 2.66 0.06; O -1.01 -0.60 -2.83; Ga 2.24 1.68 -1.32; O 1.80 1.04 2.41; O 1.22 1.13 -2.79; O 1.51 -2.10 -2.07; Ga -0.60 1.29 -3.08; O -3.31 -0.23 0.79"}, "cell's_gap_eV": {"r²SCAN": 2.16, "HSE06": 3.33, "DD-PBE0": 4.65, "HISS": 4.38, "HSE06, relaxed": 3.34}, "calculated_static_permittivity_in_the_correction": 11.0, "charges": [{"charge": "+2", "starting_structures": "27, of which 13 went to another place or bonding", "has_settled_at_another_O_site": {"its_metals_(and_how_many_O_each_has)": "Ga at 1.89 Å (5 O), Ga at 1.95 Å (5 O), Ga at 1.97 Å (5 O)", "Bader_charge_e": -1.32, "electron's_potential_energy_over_the_mean_at_O_eV": 0.31}, "from_the_chosen_site_Å": 4.54, "film's_change": {"furthest_move": "O by 2.10 Å", "move_over_0.5_Å": "11 O and 8 Ga", "bonds_broken": "12 Ga–O and 1 Zn–O", "bonds_made": "10 Ga–O"}, "atoms_within_3.5_Å_xyz": "O -0.88 -0.86 -0.67; O 1.61 0.34 -0.15; Ga 0.69 0.00 -1.73; Ga 1.00 1.62 1.00; Ga -2.28 -0.38 0.35; Ga -0.20 -2.58 -0.53; O 0.80 0.41 2.52; O -0.30 1.28 -2.52; Zn 2.58 -1.20 0.38; O -2.09 0.79 1.82; O 0.64 2.83 -0.65; O 0.96 -1.79 -2.19; O -0.74 -2.79 1.44; O 1.49 -2.94 0.23; O -0.26 2.75 1.84; Ga -0.87 0.47 3.25", "formation_energy_eV": {"r²SCAN": 3.75, "HSE06": 4.01, "DD-PBE0": 5.12, "HISS": 4.9, "HSE06, relaxed": 4.02}, "of_which_the_images'_correction_in_r²SCAN_eV": 0.28, "formation_energy_at_the_chosen_site,_before_it_settles_eV": {"r²SCAN": 4.58, "HSE06": 4.91, "DD-PBE0": 6.08, "HISS": 6.0, "HSE06, relaxed": 4.95}}, {"charge": "+1", "starting_structures": "7, of which 1 gave electrons to the conduction band", "trapped_electrons": {"of_the_highest_filled_level": "Ga with 3 O has 46% (and gains 0.59 e)"}, "film's_change": {"furthest_move": "O by 1.38 Å", "move_over_0.5_Å": "8 O, 3 Ga and 1 Zn", "bonds_broken": "5 Ga–O and 1 Zn–O", "bonds_made": "6 Ga–O and 4 Zn–O"}, "trapped_electrons'_Kohn–Sham_level_eV": {"r²SCAN": -0.94, "HSE06": -1.55, "DD-PBE0": -2.7, "HISS": -2.21, "HSE06, relaxed": -1.57}, "formation_energy_eV": {"r²SCAN": 4.56, "HSE06": 4.67, "DD-PBE0": 5.27, "HISS": 5.29, "HSE06, relaxed": 4.68}, "of_which_the_images'_correction_in_r²SCAN_eV": 0.11}, {"charge": "0", "starting_structures": "34, of which 6 gave electrons to the conduction band", "trapped_electrons": {"of_the_highest_filled_level": "Ga with 3 O has 20% (and gains 0.64 e), Ga with 3 O has 19% (and gains 0.58 e)", "closest_of_those_metals": "Ga–Ga at 2.49 Å, against 3.71 in the perfect film"}, "film's_change": {"furthest_move": "O by 1.36 Å", "move_over_0.5_Å": "11 O, 5 Ga and 1 Zn", "bonds_broken": "7 Ga–O and 1 Zn–O", "bonds_made": "8 Ga–O and 4 Zn–O"}, "atoms_within_3.5_Å_xyz": "Ga 0.46 -0.94 -0.62; Ga -1.65 0.12 0.18; O 0.82 0.76 -1.55; O 1.57 -1.56 0.76; O -1.22 1.52 1.29; Ga 0.48 2.09 1.44; O -2.20 1.02 -1.63; O 1.22 -1.97 -2.02; Ga 2.44 1.53 -1.08; O 1.67 0.97 2.40; Ga -0.57 1.20 -2.79; O -1.03 -0.76 -2.96; Zn 2.98 -0.29 1.38; O 1.99 2.64 0.41; Ga 1.02 -2.45 2.23", "trapped_electrons'_Kohn–Sham_level_eV": {"r²SCAN": -1.73, "HSE06": -2.53, "DD-PBE0": -3.71, "HISS": -3.26, "HSE06, relaxed": -2.52}, "formation_energy_eV": {"r²SCAN": 3.85, "HSE06": 3.64, "DD-PBE0": 3.73, "HISS": 3.9, "HSE06, relaxed": 3.64}}], "level_(+2/0)_from_the_conduction_edge_eV": {"r²SCAN": 0.05, "HSE06": -0.18, "DD-PBE0": -0.7, "HISS": -0.5, "HSE06, relaxed": -0.19}, "stable_charge_at_the_conduction_edge,_before_any_hop": {"r²SCAN": "+2", "HSE06": "0", "DD-PBE0": "0", "HISS": "0", "HSE06, relaxed": "0"}, "those_methods_agree_on_it": false, "levels_with_every_charge_at_the_chosen_site_eV": {"(+2/0)": {"r²SCAN": -0.37, "HSE06": -0.64, "DD-PBE0": -1.18, "HISS": -1.05, "HSE06, relaxed": -0.65}, "(+2/+1)": {"r²SCAN": -0.02, "HSE06": -0.24, "DD-PBE0": -0.81, "HISS": -0.72, "HSE06, relaxed": -0.27}, "(+1/0)": {"r²SCAN": -0.71, "HSE06": -1.03, "DD-PBE0": -1.54, "HISS": -1.38, "HSE06, relaxed": -1.04}}, "correlation_energy_U_there,_the_second_electron's_level_less_the_first's_eV": {"r²SCAN": -0.69, "HSE06": -0.79, "DD-PBE0": -0.73, "HISS": -0.66, "HSE06, relaxed": -0.77}, "notes": ["At charge +2, it settled further once its search was pooled with another in this cell.", "At charge +2, the film doesn't go back once the defect is undone, but in r²SCAN stays 0.76 eV over where it began.", "At charge 0, the film doesn't go back once the defect is undone, but in r²SCAN stays 0.06 eV over where it began."], "note_on_the_runs": "A run of rough relaxations has up to four, with the time of all and the steps of the longest.", "run_times": ["rough r²SCAN relaxations of a search, in our DFT code, 45 runs (173 to 174 atoms): 175 to 2,509 s each on 4 vCPUs (AMD EPYC, AMD EPYC 9755, Intel Xeon).", "relaxations with a learned potential, and not DFT, 2 runs (173 atoms): 5 to 7 s each on one shared H100.", "rough r²SCAN relaxations of a search, in our DFT code, 14 runs (173 to 174 atoms): 9 to 45 s each on one H100.", "r²SCAN relaxation and single point, in our DFT code, 2 runs (173 to 174 atoms): 146 to 228 s each on 8 vCPUs (AMD EPYC, AMD EPYC 9755).", "single points in HSE06, DD-PBE0, HISS, with the search for lower states, in our DFT code, 4 runs (173 atoms): 37 to 96 s each on one H100.", "HSE06 relaxation and single point, in our DFT code, 4 runs (173 atoms): 20 to 43 s each on one H100.", "r²SCAN relaxation and single point, in our DFT code, 4 runs (173 to 174 atoms): 12 to 23 s each on one H100.", "the molecule O₂ in each method, in our DFT code (2 atoms): 44 s on one H200.", "r²SCAN force constants by finite differences, in our DFT code (174 atoms): 299 s on 8 vCPUs (AMD EPYC 9755).", "rough r²SCAN relaxations of a search, in our DFT code (174 atoms): 8 s on one H200.", "r²SCAN relaxation and single point, in our DFT code (174 atoms): 11 s on one H200.", "single points in HSE06, DD-PBE0, HISS, with the search for lower states, in our DFT code (174 atoms): 35 s on one H200.", "HSE06 relaxation and single point, in our DFT code (174 atoms): 18 s on one H200.", "single points in r²SCAN, HSE06, DD-PBE0, HISS, with the search for lower states, in our DFT code (174 atoms): 113 s on one H200.", "single points in HSE06, with the search for lower states, in our DFT code (174 atoms): 34 s on one H200."]}